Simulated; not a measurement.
{"property": "binding of a point defect to a dislocation", "host": "AlN", "host_structure": "wurtzite", "dislocation": "threading edge (a-type) dislocation", "burgers_vector": "1/3⟨11-20⟩, 3.11 Å long", "line": "[0001]", "glide_plane": "{1-100}", "form": "4 ring (rings as seen along the line)", "defect": "Na in place of Al", "series": ["Substitutes for Al, and its vacancy, at the threading edge (a-type) dislocation (4 ring) in AlN, by defect", "Na in place of Al at the dislocations of AlN, by dislocation"], "definition": "The defect's energy in the perfect crystal less that at its best place found at the core, each over the same cell without it, so that a positive value means attraction. The defect is defined by the atoms added and removed, and may take any shape. The main value has the Fermi level at the middle of each method's own gap, and on each side the charge that HSE06 makes stable there, among those found. The cores' own bands keep their filling.", "cell": "A periodic cell of 680 atoms, 10.0 Å long along the line, has two straight dislocations of opposite sign. Each lies 18 Å from the nearest other, and the cell was strained to cancel its mean stress, except along the line. One dislocation takes the defect.", "method": "Plane-wave PAW DFT in our DFT code, at 0 K, with no vibrations or spin–orbit coupling. Every run has a cutoff of 330 eV (the middle of its fade, and below the program's default for many elements) and Gaussian smearing of 0.01 eV. r²SCAN relaxed the structures, at its own lattice. The values in HSE06 and a dielectric-dependent r²SCAN hybrid (23.6% exact exchange, which is 1/ε∞ in r²SCAN) are single points on those. Each supercell's energy follows our DFT code's search for lower electronic states, magnetic ones included. The reference is a perfect supercell of 672 atoms with the same length along the line. Forces are under 0.02 eV/Å, at the k-point (¼, ¼, ¼). Charged cells have Kumagai and Oba's correction, with r²SCAN's static permittivity (a mean of 8.2), and the two cells are aligned by the potential at the atoms farthest from the cores. A charge counts only where our own test finds its carriers bound to the defect, and not spread through the cell or along a core. A carrier that only a hybrid's own relaxation would trap is missed.", "search": "At the core the learned potential PET-MAD made 63 relaxations, from unlike sites and from random leaps. At each charge of the main search another learned potential relaxed 43 starts. DFT relaxed 14 structures: the lowest of those and some sites picked for their strain or bonding, and at other charges its own lowest. The perfect crystal was searched likewise, with 7 in DFT.", "known_errors": "This kind of calculation missed its small check against measurements. In Si, r²SCAN binds neutral O 44% and neutral B 90% more strongly than measured, and neutral Au 53% more weakly, though measurements average over sites. A weaker check of sites, mostly against images of nitride alloys, passed with 9 of 10: in eight cases in GaN, AlN and diamond (four from one experiment) r²SCAN puts the solute on the observed side of the core, as its size alone would, and in GaN it picks the dislocation that gathers more Al, but not the one that gathers more Mg. Binding energies in other hosts, and the charge levels, are unchecked. In 15 repeats, a cell with 1.8 times the atoms changed r²SCAN's binding by 0.025 eV (3%) on average, and by up to 0.08 eV (20%) for a charged dopant in GaAs. In 5, a longer line changed it by 0.016 eV (1%) on average. In 29 random cases, two searches from different seeds, one twice as wide and neither with exchanges of atoms, gave main values within 0.05 eV in 25. For a vacancy and an interstitial in SiC they differed by 0.6 and 0.7 eV (19 and 66%). In 6 cases the energy at some charge differed by over 0.1 eV, so the other charges and the levels are less sure. On 67 bindings in 14 semiconductors, r²SCAN in VASP differed by 0.024 eV (2%) on average, and at most by 0.18 eV (43%), for Cu in InP. That leaves out five in which VASP ended in another spin state, and those in which it gave no value. In 58 tests of r²SCAN, PBEsol and RPBE on small cells, these settings gave forces within 0.5% of those at 600 eV with the default cores.", "doubts": ["Some of these results are doubtful; see the notes after them."], "charge": {"at_the_core": -2, "in_the_perfect_crystal": -2}, "binding_energy_eV": {"r²SCAN": 3.0, "HSE06": 2.96, "dielectric-dependent r²SCAN hybrid": 3.22}, "agreement": "All find attraction. They span 0.26 eV, or 8% of their mean size.", "by_charge": {"+2": {"r²SCAN at the core": "changes the other dislocation's bonds, probably by passing carriers to it", "r²SCAN in the perfect crystal": "leaves holes in a band"}, "+1": {"r²SCAN at the core": "not calculated", "r²SCAN in the perfect crystal": "4 N at 2.19–2.23 Å, 3.0 μB"}, "0": {"r²SCAN at the core": "4 N + 1 Al at 2.25–2.80 Å, 2.0 μB", "r²SCAN in the perfect crystal": "4 N at 2.17–2.24 Å, 2.0 μB", "binding_eV": {"r²SCAN": 3.29, "HSE06": 3.63}}, "−1": {"r²SCAN at the core": "5 N at 2.32–2.66 Å, 1.0 μB", "r²SCAN in the perfect crystal": "4 N at 2.16–2.24 Å, 1.0 μB", "binding_eV": {"r²SCAN": 3.25, "HSE06": 3.24}}, "−2": {"r²SCAN at the core": "5 N + 1 Al at 2.35–2.84 Å, 0.0 μB", "r²SCAN in the perfect crystal": "4 N at 2.18–2.22 Å, 0.0 μB", "binding_eV": {"r²SCAN": 3.0, "HSE06": 2.96}}}, "charge_levels": {"about": "Transitions between the charges that count, in eV above the perfect crystal's valence edge, so with no shallow, hydrogen-like ones. HSE06 has only the charges that r²SCAN makes stable in or near its gap, at the core or in the crystal. The core's are given only within the window in which the clean core stays neutral, as judged by the clean array's bands and by opening a bond to trap two carriers, with like trials of one. Here it's narrowed by a deeper trap, which separate runs found by relaxing a guest's charged form without the guest.", "r²SCAN": {"crystal's_gap": 4.91, "in_the_perfect_crystal": {"+1/0": 0.54, "0/−1": 0.85, "−1/−2": 1.41}, "window": [0.56, 3.09], "at_the_core": {"0/−1": 0.9, "−1/−2": 1.66}, "binding_eV_with_the_Fermi_level_at_the_window's_ends": [3.29, 3.0]}, "HSE06": {"crystal's_gap": 5.59, "in_the_perfect_crystal": {"+1/−1": 1.16, "−1/−2": 1.83}, "window": [0.63, 3.72], "at_the_core": {"0/−1": 1.52, "−1/−2": 2.1}, "binding_eV_with_the_Fermi_level_at_the_window's_ends": [3.08, 2.96]}}, "by_place": {"about": "r²SCAN's binding at each unlike place that it relaxed, with the charge 0 there and in the perfect crystal. It leaves out 1 where the defect didn't hold that charge or the other dislocation changed, which may be lower.", "columns": ["x from the core's middle (Å)", "y", "the clean site's volume (% over the crystal's)", "nearest atoms", "binding (eV)"], "rows": [[-1.8, 1.4, 12.4, "4 N + 1 Al at 2.25–2.80 Å", 3.29], [-0.1, 0.5, 8.5, "5 N + 1 Al at 2.40–2.94 Å", 3.2], [1.7, 1.4, 11.4, "4 N + 1 Al at 2.25–2.79 Å", 3.17], [-1.7, 1.3, 12.4, "5 N + 1 Al at 2.31–2.80 Å", 3.02], [0.0, -2.8, -8.9, "4 N at 2.08–2.18 Å, with 0 μB, for 2 in the crystal", 0.75], [-13.2, -0.7, -1.1, "4 N at 2.15–2.22 Å", -0.03, "between the dislocations"]]}, "structures_in_r²SCAN": {"about": "Of the main states. Atoms are given in Å from the guest, with z along the line, and at the core y normal to {1-100}. The crystal's nearest neighbours are 1.89 Å apart. A Löwdin charge depends on its basis, and suits only a comparison of the two places.", "clean_core": {"period_ang": 4.98, "in_4.98_ang_of_line": {"rings_of_3_4_5_or_7_atoms": {"4": 2}, "atoms_without_their_four_usual_neighbours": {"Al bonded to 5 N": 1, "N bonded to 5 Al": 1}}, "shortest_and_longest_bonds_ang": {"Al–N": [1.82, 2.23]}, "least_and_greatest_bond_angle_deg": [71, 149]}, "at_the_core": {"ang_from_the_core's_middle": 0.5, "side": "away from the extra half-plane (stretched)", "clean_site's_Voronoi_volume_percent_over_the_crystal's": 8.5, "clean_site's_neighbours": {"N": 5}, "electron's_potential_energy_at_the_clean_site_over_the_far_atoms'_eV": -1.18, "nearest_atoms": "5 N + 1 Al at 2.35–2.84 Å", "ang_off_its_site": 0.26, "host_atoms_that_moved_over_0.3_bonds": 0, "Lowdin_charge_e": 0.82, "moment_added_to_the_cell_muB": 0.0, "charge_correction_eV": 0.23, "atoms": ["Na 0.00 0.00 0.00", "N -1.34 -1.86 -0.52", "N 2.10 1.06 -0.46", "N 1.42 -1.90 -0.51", "N -2.14 1.10 -0.44", "N 0.03 -0.12 2.67", "Al 0.03 -2.84 0.12", "N 0.34 -0.25 -2.96", "Al 1.86 0.92 -2.30", "Al -1.20 -1.86 -2.31", "Al 1.75 2.72 0.17", "Al 1.32 -1.87 -2.32", "Al -2.11 1.10 -2.24", "Al -1.77 2.78 0.20"]}, "in_the_perfect_crystal": {"nearest_atoms": "4 N at 2.18–2.22 Å", "ang_off_its_site": 0.05, "host_atoms_that_moved_over_0.3_bonds": 0, "Lowdin_charge_e": 0.81, "moment_added_to_the_cell_muB": 0.0, "charge_correction_eV": 0.25, "atoms": ["Na 0.00 0.00 0.00", "N 1.80 -1.04 -0.66", "N 0.00 2.08 -0.66", "N -1.80 -1.04 -0.66", "N 0.00 0.00 2.22", "Al -1.57 -0.91 -2.46", "Al 0.00 1.81 -2.46", "Al 1.57 -0.91 -2.46", "N 0.00 0.00 -3.06", "Al -1.55 -0.89 2.54", "Al 1.55 -0.89 2.54", "Al 0.00 1.78 2.54", "Al -3.12 -0.02 0.02", "Al 3.12 -0.02 0.02", "Al 1.58 -2.69 0.02", "Al -1.54 2.72 0.02", "Al -1.58 -2.69 0.02", "Al 1.54 2.72 0.02"]}}, "notes_on_the_results": {"doubts": ["With the guest replaced by Al again, the dislocation relaxed up to 0.23 eV below the clean cell in r²SCAN. In every method such a fall is taken off the binding of each state whose core has changed in that way, which the main one's hasn't. A state that is only about halfway there is unsure by the whole fall, and a level includes any difference between its two charges' falls."]}, "run_times": ["r²SCAN relaxation of the host alone in the dipole's cell, with a search for lower electronic states, in our DFT code (680 atoms): 462 s on 16 vCPUs (AMD EPYC).", "a search of a defect's sites and shapes, with the learned potential PET-MAD, 2 runs (672 to 680 atoms): 261 to 307 s each on 16 vCPUs (AMD EPYC).", "r²SCAN relaxation of the defect in the dipole's cell, with a search for lower electronic states, in our DFT code, 14 runs (680 atoms): 23 to 182 s each on one H100.", "relaxations with a learned potential, and not DFT, 9 runs (672 to 680 atoms): 4 to 22 s each on one shared H100.", "r²SCAN relaxation of the host after the guest has left, in the dipole's cell, with a search for lower electronic states, in our DFT code, 3 runs (680 atoms): 25 to 29 s each on one H100.", "HSE06 single point of the defect in the dipole's cell, with a search for lower electronic states, in our DFT code, 3 runs (680 atoms): 41 to 53 s each on one H100.", "HSE06 single point of the host alone in the dipole's cell, with a search for lower electronic states, in our DFT code (680 atoms): 38 s on one H200.", "HSE06 single point of the host after the guest has left, in the dipole's cell, with a search for lower electronic states, in our DFT code (680 atoms): 39 s on one H100.", "r²SCAN relaxation of carriers that the clean core traps, in the dipole's cell, with a search for lower electronic states, in our DFT code, 4 runs (680 atoms): 784 to 5,592 s each on 16 vCPUs (AMD EPYC, Intel Xeon).", "r²SCAN relaxation of the host after the guest has left, in the dipole's cell, with a search for lower electronic states, in our DFT code (680 atoms): 2,333 s on 16 vCPUs (Intel Xeon).", "HSE06 single point of carriers that the clean core traps, in the dipole's cell, with a search for lower electronic states, in our DFT code (680 atoms): 1,411 s on 32 vCPUs (Intel Xeon).", "HSE06 single point of the host after the guest has left, in the dipole's cell, with a search for lower electronic states, in our DFT code (680 atoms): 1,830 s on 32 vCPUs (Intel Xeon).", "dielectric-dependent r²SCAN hybrid single point of the defect in the dipole's cell, with a search for lower electronic states, in our DFT code (680 atoms): 54 s on one H100.", "dielectric-dependent r²SCAN hybrid single point of the host alone in the dipole's cell, with a search for lower electronic states, in our DFT code (680 atoms): 60 s on one H200.", "r²SCAN relaxation of the host alone in the perfect supercell, with a search for lower electronic states, in our DFT code (672 atoms): 371 s on 16 vCPUs (AMD EPYC).", "r²SCAN relaxation of the defect in the perfect supercell, with a search for lower electronic states, in our DFT code, 7 runs (672 atoms): 24 to 238 s each on one H100.", "HSE06 single point of the defect in the perfect supercell, with a search for lower electronic states, in our DFT code, 4 runs (672 atoms): 40 to 321 s each on one H100.", "HSE06 single point of the host alone in the perfect supercell, with a search for lower electronic states, in our DFT code (672 atoms): 45 s on one H200.", "dielectric-dependent r²SCAN hybrid single point of the defect in the perfect supercell, with a search for lower electronic states, in our DFT code (672 atoms): 54 s on one H100.", "dielectric-dependent r²SCAN hybrid single point of the host alone in the perfect supercell, with a search for lower electronic states, in our DFT code (672 atoms): 54 s on one H200."]}